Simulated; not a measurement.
{"formula": "CdGeAs2", "space_group": "I-42d", "property": "the gap and the moments in HISS, a hybrid with two range separations", "method": {"name": "a middle-range hybrid, starting from the crystal as relaxed in r²SCAN+rVV10", "program": "dft", "run_in": "HISS", "in_general": "HISS has exact exchange only at middle range (Lucero et al., 2012). Spin–orbit coupling and zero-point motion are left out. Allowing for those, in our tests it usually beat HSE06 in main-group semiconductors above 1.5 eV (tetrahedral ones mostly within 0.3), copper and silver halides, and wide-gap ionic crystals, though there it stays too narrow. Narrower gaps were too wide, and transition-metal oxides' by up to 3 eV. The DFT code gives the levels and the moments, and our own scripts find the band edges among them.", "caveats": ["The authors of HISS fitted its three parameters partly to the band gaps of a small set of solids, and this crystal may have been among them."]}, "notes": ["The DFT code calculated the crystal as relaxed in r²SCAN+rVV10, with no atom moved, in HISS, which has exact exchange only at middle range, on PBE: at most 36%, where two electrons are 0.8 Å apart, and none where they meet or are far apart."], "structure": {"cell": {"a": 5.956, "c": 11.243}, "sites": [["Cd", "4a", 0, 0, 0], ["Ge", "4b", 0, 0, 0.5], ["As", "8d", 0.2784, 0.25, 0.125]], "relaxed_in": "r²SCAN+rVV10", "starting_structure": "a calculated one from the Materials Project"}, "values": {"band_gap_by_HISS_in_eV": 0.85, "excess_of_the_least_direct_gap_over_the_band_gap_by_HISS_in_eV": 0}, "notes_on_the_results": {"notes": ["Band gap (HISS): 0.85 eV, direct, at Γ. r²SCAN+rVV10's own gap is 0.16 eV, and direct."]}, "run_times": {"this_calculation": ["HISS single point (8 atoms, 75 k-points): 23 s on 16 vCPUs (AMD EPYC).", "HISS single point with band energies (8 atoms, 75 k-points, bands at 3 k-points): 42 s on 16 vCPUs (AMD EPYC).", "Together these used 17 vCPU-minutes."]}}